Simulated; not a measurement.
{"formula": "MoS2", "space_group": "R3m", "property": "core-level binding energy in X-ray photoemission", "of": {"line": "S 2p3/2"}, "method": {"name": "HSE06 without the valence electrons' spin–orbit coupling, with a core electron taken out of one atom in a supercell of 48 atoms, and the valence electrons relaxed (ΔSCF)", "program": "dft", "known_error": "In our tests without moments, this calculation in HSE06 missed 25 measured lines of B to Ti by 0.45 eV on average, mostly on the low side."}, "notes": ["The hole leaves the supercell charged. The DFT code adds 0.20 eV for its periodic images, with the electrons' permittivity of 5.9 to 14.8 that it gives in r²SCAN.", "Counted from the valence band's top, an energy tells as much of that top as of the atom's charge, and a spectrum that is counted from the Fermi level would lie higher.", "The sites of S are numbered as the structure lists them, and a value without a site is the mean over its atoms.", "The energies are the calculation's own, with no measured line to set their scale. In the supercell, the DFT code's search for a lower state of the electrons was off. Satellites, vibrations and surfaces are left out."], "caution": "The crystal's structure or ground state is in some doubt; see the notes after the results.", "structure": {"cell": {"a": 3.175, "c": 18.582}, "sites": [["Mo", "3a", 0, 0, 0], ["S", "3a", 0, 0, 0.2497], ["S", "3a", 0, 0, 0.417]], "relaxed_in": "r²SCAN+rVV10", "starting_structure": "a measured one from the Crystallography Open Database"}, "values": {"binding_energy_from_the_valence_band_top_eV": 161.38, "binding_energy_from_the_valence_band_top_by_site_eV": {"S1": 161.37, "S2": 161.39}, "counted_from": "the valence band's top"}, "ground_state": {"method": "r²SCAN+rVV10", "program": "dft", "energy_above_hull_meV_per_atom": 0, "magnetic_order": "none"}, "notes_on_the_results": {"notes": ["The same calculation in plain r²SCAN gives a mean of 163.62 eV. Part of that difference is the core's own, and alike in all of the element's crystals.", "The energies include +0.13 eV, by which a finer search of the k-points moves their zero in the ground state's own functional.", "The remaining notes are on the crystal's structure and ground state.", "At its size, the gap in r²SCAN+rVV10 is typically 20 to 40% too narrow, by our tests, and can be under half the real one."]}, "run_times": {"this_property": ["HSE06 single point (3 atoms, 432 k-points): 11 s on 16 vCPUs (AMD EPYC).", "r²SCAN DFPT permittivity and Born charges with their ground state (3 atoms, 722 k-points, further k-points of its own for the field's response): 11 s on 4 vCPUs (AMD EPYC).", "pydefect, image-charge correction: 2 s on 4 vCPUs (AMD EPYC).", "HSE06 ΔSCF core-level binding energy from a ground state and a spin-polarised core-hole run, 2 runs (48 atoms, 3×3×3 k-mesh): 14 to 15 min each on 32 vCPUs (AMD EPYC).", "r²SCAN+rVV10 single point (3 atoms, 432 k-points): 6 s on 4 vCPUs (AMD EPYC).", "r²SCAN single point (3 atoms, 432 k-points): 3 s on 4 vCPUs (AMD EPYC).", "r²SCAN ΔSCF core-level binding energy from a ground state and a spin-polarised core-hole run, 2 runs (48 atoms, 3×3×3 k-mesh): 57 to 60 s each on 16 vCPUs (AMD EPYC).", "Together these used 16 vCPU-hours."]}}